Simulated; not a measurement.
{"material": "amorphous Y₀.₆Dy₀.₄O₁.₅ on 4H-SiC", "family": "amorphous insulators on GaN and silicon carbide", "design": {"channel": "4H-SiC", "host": "Y", "guest": "Dy", "share": 0.4, "nitrogen": 0}, "what": "one periodic stack of amorphous Y₀.₆Dy₀.₄O₁.₅ and 4H-SiC(0001), with two interfaces", "formula": "Dy15Y23C120H24O69Si120", "method": "Quenched from the melt with the learned potential PET-MAD, and partly relaxed in r²SCAN (our DFT code) with the channel's inner planes held. The barriers use this stack's line-up, HSE06 edges for the channel, and dielectric-dependent PBE0 edges for the vibrating glass. The channel is two mirrored halves, whose backs are capped with hydrogen and face each other across a gap.", "check_against_measurements": {"summary": "Barriers for holes were compared with 18 photoemission values from three groups, mostly of simple oxides on GaN. A change of insulator within one group's values was 0.63 eV off, against 1.03 eV for predicting no change, but among the metal oxides alone it was hardly better than predicting no change. Barriers for electrons failed the same check (1.6 eV off, no better than no change), and oxynitrides, the interface's own dipole and the other properties are unchecked.", "properties": {"barrier for holes": {"bar": "missed, with an error in a change of 0.63 eV, where 0.5 was allowed and predicting no change gives 1.03", "least_change_taken_as_resolved": "0.65 eV"}}, "failed": {"barrier for electrons": "an error in a change of 1.63 eV, against a bar of 0.50 and 1.60 for predicting no change"}}, "known_limit": "Against 12 measured cases on GaN and SiC, ten of this method's conduction edges were within about 0.8 eV, as often high as low. MgO's was about 3 eV too low, and that of an oxide of Al and Ti 1.5 eV too high. So a change in the barrier for electrons between insulators was no better than predicting none. Where our DFT code holds a lanthanide's 4f shell in the core, it uses pslibrary's PAW files with an added f projector. That projector was set by agreement with VASP, so a repeat in VASP isn't wholly independent.", "caveats": ["The learned potential treated Dy as Y. DFT has Dy with its 4f shell in the core, so the edges leave out any 4f levels.", "By our own rule, a cell is partly crystallised if its cations' strongest Bragg peak is over half a perfect crystal's. Glassy ones have 0.15 to 0.4 of it, and some lie between.", "The hybrid's gaps of these glasses can miss those of real films by about 2 eV either way. Silica's is 9.9 eV against a measured 8.9 (Afanas'ev and Stesmans, 2000), and MgO's barriers on GaN are 2.3 eV for holes and 0.1 for electrons, against a measured 1.2 and 2.8 (Supardan and colleagues, 2019)."], "caution": "Some of these results are doubtful; see the notes after them.", "quench_ps": 13.8, "partly_crystallised": false, "strongest_bragg_peak_of_the_cations": 0.29, "barriers_ev": {"electrons": 0.466, "holes": 1.893}, "r2scan_gap_at_one_k_point_ev": 1.203, "largest_force_left_ev_angstrom": 0.081, "structure_from_learned_potential": {"lattice_angstrom": [[9.228, 5.328, 0.0], [-9.228, 5.328, 0.0], [0.0, 0.0, 45.418]], "sites_fractional": [["Si", 0.0033, 0.503, 0.6042], ["Si", 0.1644, 0.832, 0.6045], ["Si", 0.0001, 0.0003, 0.6046], ["Si", 0.1735, 0.3329, 0.6045], ["Si", 0.3314, 0.6654, 0.6049], ["Si", 0.329, 0.1605, 0.6031], ["Si", 0.5006, 0.5048, 0.602], ["Si", 0.6641, 0.8329, 0.6041], ["Si", 0.4931, 0.9936, 0.6041], ["Si", 0.6603, 0.3319, 0.6031], ["Si", 0.8324, 0.6748, 0.6034], ["Si", 0.8347, 0.164, 0.6037], ["C", 0.1669, 0.6674, 0.59], ["C", 0.3305, 0.9967, 0.5894], ["C", 0.1655, 0.1649, 0.5897], ["C", 0.3325, 0.5012, 0.5895], ["C", 0.4975, 0.8307, 0.59], ["C", 0.4954, 0.3323, 0.5895], ["C", 0.6658, 0.6693, 0.5887], ["C", 0.8327, 0.9983, 0.5901], ["C", 0.6654, 0.165, 0.5909], ["C", 0.8324, 0.5011, 0.5912], ["C", 0.0014, 0.836, 0.5896], ["C", 0.0023, 0.3335, 0.5912], ["Si", 0.1669, 0.667, 0.5483], ["Si", 0.3325, 0.999, 0.548], ["Si", 0.1662, 0.1662, 0.5481], ["Si", 0.3329, 0.5004, 0.548], ["Si", 0.4993, 0.8325, 0.5483], ["Si", 0.4989, 0.333, 0.5479], ["Si", 0.6666, 0.6675, 0.5477], ["Si", 0.8332, 0.9995, 0.5483], ["Si", 0.6665, 0.1661, 0.5485], ["Si", 0.8334, 0.5003, 0.5486], ["Si", 0.0006, 0.8342, 0.5482], ["Si", 0.0006, 0.3334, 0.5486], ["C", 0.1667, 0.5, 0.5342], ["C", 0.3333, 0.8333, 0.5342], ["C", 0.1667, 1.0, 0.5342], ["C", 0.3333, 0.3333, 0.5342], ["C", 0.5, 0.6667, 0.5342], ["C", 0.5, 0.1667, 0.5342], ["C", 0.6667, 0.5, 0.5342], ["C", 0.8333, 0.8333, 0.5342], ["C", 0.6667, 1.0, 0.5342], ["C", 0.8333, 0.3333, 0.5342], ["C", 0.0, 0.6667, 0.5342], ["C", 0.0, 0.1667, 0.5342], ["Si", 0.1667, 0.5, 0.4925], ["Si", 0.3333, 0.8333, 0.4925], ["Si", 0.1667, 1.0, 0.4925], ["Si", 0.3333, 0.3333, 0.4925], ["Si", 0.5, 0.6667, 0.4925], ["Si", 0.5, 0.1667, 0.4925], ["Si", 0.6667, 0.5, 0.4925], ["Si", 0.8333, 0.8333, 0.4925], ["Si", 0.6667, 1.0, 0.4925], ["Si", 0.8333, 0.3333, 0.4925], ["Si", 0.0, 0.6667, 0.4925], ["Si", 0.0, 0.1667, 0.4925], ["C", 0.1667, 0.6667, 0.4786], ["C", 0.3333, 0.0, 0.4786], ["C", 0.1667, 0.1667, 0.4786], ["C", 0.3333, 0.5, 0.4786], ["C", 0.5, 0.8333, 0.4786], ["C", 0.5, 0.3333, 0.4786], ["C", 0.6667, 0.6667, 0.4786], ["C", 0.8333, 0.0, 0.4786], ["C", 0.6667, 0.1667, 0.4786], ["C", 0.8333, 0.5, 0.4786], ["C", 0.0, 0.8333, 0.4786], ["C", 0.0, 0.3333, 0.4786], ["Si", 0.1667, 0.6667, 0.4371], ["Si", 0.3333, 0.0, 0.4371], ["Si", 0.1667, 0.1667, 0.4371], ["Si", 0.3333, 0.5, 0.4371], ["Si", 0.5, 0.8333, 0.4371], ["Si", 0.5, 0.3333, 0.4371], ["Si", 0.6667, 0.6667, 0.4371], ["Si", 0.8333, 0.0, 0.4371], ["Si", 0.6667, 0.1667, 0.4371], ["Si", 0.8333, 0.5, 0.4371], ["Si", 0.0, 0.8333, 0.4371], ["Si", 0.0, 0.3333, 0.4371], ["C", 1.0, 0.5, 0.4233], ["C", 0.1667, 0.8333, 0.4233], ["C", 0.0, 0.0, 0.4233], ["C", 0.1667, 0.3333, 0.4233], ["C", 0.3333, 0.6667, 0.4233], ["C", 0.3333, 0.1667, 0.4233], ["C", 0.5, 0.5, 0.4233], ["C", 0.6667, 0.8333, 0.4233], ["C", 0.5, 1.0, 0.4233], ["C", 0.6667, 0.3333, 0.4233], ["C", 0.8333, 0.6667, 0.4233], ["C", 0.8333, 0.1667, 0.4233], ["Si", 1.0, 0.5, 0.3816], ["Si", 0.1667, 0.8333, 0.3816], ["Si", 0.0, 0.0, 0.3816], ["Si", 0.1667, 0.3333, 0.3816], ["Si", 0.3333, 0.6667, 0.3816], ["Si", 0.3333, 0.1667, 0.3816], ["Si", 0.5, 0.5, 0.3816], ["Si", 0.6667, 0.8333, 0.3816], ["Si", 0.5, 1.0, 0.3816], ["Si", 0.6667, 0.3333, 0.3816], ["Si", 0.8333, 0.6667, 0.3816], ["Si", 0.8333, 0.1667, 0.3816], ["C", 0.1667, 0.6667, 0.3677], ["C", 0.3333, 0.0, 0.3677], ["C", 0.1667, 0.1667, 0.3677], ["C", 0.3333, 0.5, 0.3677], ["C", 0.5, 0.8333, 0.3677], ["C", 0.5, 0.3333, 0.3677], ["C", 0.6667, 0.6667, 0.3677], ["C", 0.8333, 0.0, 0.3677], ["C", 0.6667, 0.1667, 0.3677], ["C", 0.8333, 0.5, 0.3677], ["C", 0.0, 0.8333, 0.3677], ["C", 0.0, 0.3333, 0.3677], ["H", 0.1667, 0.6667, 0.3442], ["H", 0.3333, 0.0, 0.3442], ["H", 0.1667, 0.1667, 0.3442], ["H", 0.3333, 0.5, 0.3442], ["H", 0.5, 0.8333, 0.3442], ["H", 0.5, 0.3333, 0.3442], ["H", 0.6667, 0.6667, 0.3442], ["H", 0.8333, 0.0, 0.3442], ["H", 0.6667, 0.1667, 0.3442], ["H", 0.8333, 0.5, 0.3442], ["H", 0.0, 0.8333, 0.3442], ["H", 0.0, 0.3333, 0.3442], ["Si", 0.0008, 0.5022, 0.9991], ["Si", 0.1669, 0.8382, 0.0076], ["Si", 0.0001, 0.0076, 0.9998], ["Si", 0.1676, 0.339, 0.9992], ["Si", 0.3374, 0.671, 0.0028], ["Si", 0.3294, 0.1713, 0.9989], ["Si", 0.5043, 0.5067, 0.9994], ["Si", 0.6734, 0.8382, 0.9985], ["Si", 0.5012, 0.0072, 0.9978], ["Si", 0.6676, 0.3376, 0.9977], ["Si", 0.834, 0.6674, 0.9984], ["Si", 0.833, 0.1708, 0.9983], ["C", 0.1687, 0.6706, 0.0138], ["C", 0.3346, 0.0049, 0.0135], ["C", 0.1666, 0.1719, 0.0141], ["C", 0.3348, 0.5035, 0.0141], ["C", 0.504, 0.8399, 0.0125], ["C", 0.4998, 0.336, 0.0129], ["C", 0.6702, 0.6713, 0.0138], ["C", 0.8339, 0.0049, 0.014], ["C", 0.666, 0.1702, 0.0131], ["C", 0.8342, 0.5022, 0.0133], ["C", 0.9999, 0.8374, 0.0137], ["C", 0.0006, 0.3362, 0.0136], ["Si", 0.1667, 0.6664, 0.0563], ["Si", 0.3346, 0.0019, 0.0559], ["Si", 0.1665, 0.1682, 0.0552], ["Si", 0.3337, 0.5003, 0.0556], ["Si", 0.5015, 0.8348, 0.055], ["Si", 0.5004, 0.3341, 0.0546], ["Si", 0.6674, 0.6672, 0.0549], ["Si", 0.8333, 0.0013, 0.0551], ["Si", 0.667, 0.1676, 0.0546], ["Si", 0.8324, 0.4993, 0.0547], ["Si", 0.999, 0.8339, 0.0559], ["Si", 0.9992, 0.3328, 0.0549], ["C", 0.1667, 0.5, 0.0692], ["C", 0.3333, 0.8333, 0.0692], ["C", 0.1667, 1.0, 0.0692], ["C", 0.3333, 0.3333, 0.0692], ["C", 0.5, 0.6667, 0.0692], ["C", 0.5, 0.1667, 0.0692], ["C", 0.6667, 0.5, 0.0692], ["C", 0.8333, 0.8333, 0.0692], ["C", 0.6667, 1.0, 0.0692], ["C", 0.8333, 0.3333, 0.0692], ["C", 0.0, 0.6667, 0.0692], ["C", 0.0, 0.1667, 0.0692], ["Si", 0.1667, 0.5, 0.1109], ["Si", 0.3333, 0.8333, 0.1109], ["Si", 0.1667, 1.0, 0.1109], ["Si", 0.3333, 0.3333, 0.1109], ["Si", 0.5, 0.6667, 0.1109], ["Si", 0.5, 0.1667, 0.1109], ["Si", 0.6667, 0.5, 0.1109], ["Si", 0.8333, 0.8333, 0.1109], ["Si", 0.6667, 1.0, 0.1109], ["Si", 0.8333, 0.3333, 0.1109], ["Si", 0.0, 0.6667, 0.1109], ["Si", 0.0, 0.1667, 0.1109], ["C", 0.1667, 0.6667, 0.1248], ["C", 0.3333, 0.0, 0.1248], ["C", 0.1667, 0.1667, 0.1248], ["C", 0.3333, 0.5, 0.1248], ["C", 0.5, 0.8333, 0.1248], ["C", 0.5, 0.3333, 0.1248], ["C", 0.6667, 0.6667, 0.1248], ["C", 0.8333, 0.0, 0.1248], ["C", 0.6667, 0.1667, 0.1248], ["C", 0.8333, 0.5, 0.1248], ["C", 0.0, 0.8333, 0.1248], ["C", 0.0, 0.3333, 0.1248], ["Si", 0.1667, 0.6667, 0.1663], ["Si", 0.3333, 0.0, 0.1663], ["Si", 0.1667, 0.1667, 0.1663], ["Si", 0.3333, 0.5, 0.1663], ["Si", 0.5, 0.8333, 0.1663], ["Si", 0.5, 0.3333, 0.1663], ["Si", 0.6667, 0.6667, 0.1663], ["Si", 0.8333, 0.0, 0.1663], ["Si", 0.6667, 0.1667, 0.1663], ["Si", 0.8333, 0.5, 0.1663], ["Si", 0.0, 0.8333, 0.1663], ["Si", 0.0, 0.3333, 0.1663], ["C", 1.0, 0.5, 0.1801], ["C", 0.1667, 0.8333, 0.1801], ["C", 0.0, 0.0, 0.1801], ["C", 0.1667, 0.3333, 0.1801], ["C", 0.3333, 0.6667, 0.1801], ["C", 0.3333, 0.1667, 0.1801], ["C", 0.5, 0.5, 0.1801], ["C", 0.6667, 0.8333, 0.1801], ["C", 0.5, 1.0, 0.1801], ["C", 0.6667, 0.3333, 0.1801], ["C", 0.8333, 0.6667, 0.1801], ["C", 0.8333, 0.1667, 0.1801], ["Si", 1.0, 0.5, 0.2218], ["Si", 0.1667, 0.8333, 0.2218], ["Si", 0.0, 0.0, 0.2218], ["Si", 0.1667, 0.3333, 0.2218], ["Si", 0.3333, 0.6667, 0.2218], ["Si", 0.3333, 0.1667, 0.2218], ["Si", 0.5, 0.5, 0.2218], ["Si", 0.6667, 0.8333, 0.2218], ["Si", 0.5, 1.0, 0.2218], ["Si", 0.6667, 0.3333, 0.2218], ["Si", 0.8333, 0.6667, 0.2218], ["Si", 0.8333, 0.1667, 0.2218], ["C", 0.1667, 0.6667, 0.2356], ["C", 0.3333, 0.0, 0.2356], ["C", 0.1667, 0.1667, 0.2356], ["C", 0.3333, 0.5, 0.2356], ["C", 0.5, 0.8333, 0.2356], ["C", 0.5, 0.3333, 0.2356], ["C", 0.6667, 0.6667, 0.2356], ["C", 0.8333, 0.0, 0.2356], ["C", 0.6667, 0.1667, 0.2356], ["C", 0.8333, 0.5, 0.2356], ["C", 0.0, 0.8333, 0.2356], ["C", 0.0, 0.3333, 0.2356], ["H", 0.1667, 0.6667, 0.2592], ["H", 0.3333, 0.0, 0.2592], ["H", 0.1667, 0.1667, 0.2592], ["H", 0.3333, 0.5, 0.2592], ["H", 0.5, 0.8333, 0.2592], ["H", 0.5, 0.3333, 0.2592], ["H", 0.6667, 0.6667, 0.2592], ["H", 0.8333, 0.0, 0.2592], ["H", 0.6667, 0.1667, 0.2592], ["H", 0.8333, 0.5, 0.2592], ["H", 0.0, 0.8333, 0.2592], ["H", 0.0, 0.3333, 0.2592], ["O", 0.8176, 0.6151, 0.8214], ["O", 0.1332, 0.1596, 0.8633], ["Y", 0.4364, 0.3387, 0.6665], ["O", 0.3923, 0.1309, 0.8817], ["Y", 0.2047, 0.3618, 0.73], ["O", 0.1403, 0.968, 0.819], ["Y", 0.3049, 0.5425, 0.8119], ["O", 0.7851, 0.8313, 0.765], ["O", 0.1172, 0.4972, 0.7094], ["O", 0.3129, 0.5432, 0.7621], ["O", 0.1758, 0.7613, 0.8576], ["Y", 0.8273, 0.9469, 0.6749], ["O", 0.8247, 0.203, 0.7712], ["O", 0.5835, 0.3964, 0.8572], ["Y", 0.9106, 0.1492, 0.8673], ["Y", 0.1306, 0.1774, 0.8112], ["O", 0.8302, 0.6935, 0.6384], ["Y", 0.5576, 0.7502, 0.8718], ["O", 0.5031, 0.5178, 0.6379], ["Dy", 0.6551, 0.1488, 0.6646], ["O", 0.8346, 0.3392, 0.6821], ["O", 0.4864, 0.76, 0.9152], ["Dy", 0.0275, 0.3384, 0.6681], ["O", 0.3971, 0.7346, 0.706], ["O", 0.356, 0.3677, 0.8178], ["O", 0.3213, 0.1482, 0.6393], ["Dy", 0.1609, 0.9915, 0.6726], ["O", 0.9854, 0.9401, 0.7084], ["O", 0.3492, 0.3411, 0.9156], ["Dy", 0.3604, 0.5344, 0.9354], ["O", 0.6209, 0.5401, 0.759], ["Dy", 0.5418, 0.6923, 0.7454], ["Y", 0.6651, 0.9348, 0.8094], ["Dy", 0.1721, 0.9654, 0.8725], ["O", 0.9838, 0.6604, 0.6988], ["O", 0.0707, 0.9534, 0.9122], ["Y", 0.2569, 0.8512, 0.8131], ["O", 0.1506, 0.6253, 0.7986], ["Y", 0.0986, 0.1707, 0.9286], ["Y", 0.918, 0.8226, 0.8005], ["O", 0.4902, 0.0015, 0.8193], ["Y", 0.8522, 0.8273, 0.9304], ["O", 0.5437, 0.7094, 0.819], ["O", 0.5937, 0.9225, 0.7605], ["Dy", 0.7949, 0.5684, 0.8688], ["O", 0.9969, 0.01, 0.9647], ["O", 0.8569, 0.3374, 0.8529], ["Y", 0.4776, 0.9485, 0.7216], ["Dy", 0.4993, 0.6672, 0.6722], ["Dy", 0.9111, 0.3994, 0.8032], ["O", 0.9377, 0.5446, 0.8985], ["O", 0.9831, 0.2123, 0.7098], ["Dy", 0.1982, 0.7023, 0.6766], ["O", 0.5042, 0.5194, 0.9643], ["O", 0.3285, 0.6628, 0.6413], ["O", 0.6874, 0.7525, 0.7041], ["Y", 0.6046, 0.1812, 0.8577], ["O", 0.9173, 0.5038, 0.7581], ["O", 0.8573, 0.0338, 0.9103], ["Y", 0.5111, 0.3485, 0.7314], ["O", 0.0362, 0.8045, 0.7615], ["O", 0.8279, 0.175, 0.9626], ["O", 0.8456, 0.6796, 0.9636], ["O", 0.3317, 0.5486, 0.8657], ["Y", 0.5514, 0.1252, 0.7775], ["O", 0.6612, 0.8332, 0.6403], ["Y", 0.477, 0.2154, 0.9302], ["O", 0.1902, 0.3326, 0.6404], ["O", 0.4943, 0.0145, 0.9623], ["O", 0.002, 0.0036, 0.641], ["Y", 0.8272, 0.5275, 0.6647], ["Dy", 0.8488, 0.3288, 0.7283], ["O", 0.1785, 0.35, 0.9636], ["O", 0.0828, 0.3558, 0.8231], ["O", 0.4023, 0.2086, 0.7696], ["Dy", 0.0933, 0.5196, 0.8711], ["O", 0.3274, 0.9103, 0.7627], ["Dy", 0.2046, 0.0229, 0.7444], ["O", 0.6675, 0.3391, 0.9618], ["Y", 0.3577, 0.3424, 0.8681], ["O", 0.6406, 0.3278, 0.6393], ["O", 0.0453, 0.3401, 0.9031], ["O", 0.0158, 0.5134, 0.6407], ["Y", 0.6468, 0.991, 0.9312], ["O", 0.0164, 0.5129, 0.9644], ["O", 0.2976, 0.1873, 0.7052], ["O", 0.6707, 0.9918, 0.859], ["Y", 0.8524, 0.709, 0.7289], ["O", 0.6847, 0.8499, 0.9631], ["O", 0.7276, 0.7089, 0.8882], ["Y", 0.8622, 0.0434, 0.7447], ["O", 0.6591, 0.1919, 0.9081], ["O", 0.4833, 0.9865, 0.6396], ["Dy", 0.5875, 0.4504, 0.8059], ["O", 0.4058, 0.4724, 0.7041], ["O", 0.0958, 0.1496, 0.762], ["Dy", 0.1436, 0.663, 0.7498], ["O", 0.8932, 0.0108, 0.82], ["O", 0.6423, 0.4442, 0.6932], ["O", 0.1618, 0.83, 0.6407], ["O", 0.8393, 0.1565, 0.6406], ["O", 0.316, 0.1574, 0.9638], ["O", 0.6924, 0.0225, 0.6984], ["Y", 0.8734, 0.3698, 0.9311], ["O", 0.6014, 0.1974, 0.7291], ["O", 0.2639, 0.9048, 0.7029], ["O", 0.6666, 0.3009, 0.8075]]}, "structure_after_r2scan": {"lattice_angstrom": [[9.228, 5.328, 0.0], [-9.228, 5.328, 0.0], [0.0, 0.0, 45.418]], "sites_fractional": [["Si", 0.0054, 0.501, 0.6043], ["Si", 0.1651, 0.8344, 0.6034], ["Si", 0.0008, 0.001, 0.6041], ["Si", 0.1733, 0.3337, 0.6043], ["Si", 0.3346, 0.6675, 0.6042], ["Si", 0.3319, 0.1647, 0.6031], ["Si", 0.5015, 0.5062, 0.6026], ["Si", 0.6658, 0.8318, 0.6033], ["Si", 0.4932, 0.995, 0.6029], ["Si", 0.6614, 0.331, 0.6037], ["Si", 0.8334, 0.6724, 0.6044], ["Si", 0.833, 0.1626, 0.6034], ["C", 0.1678, 0.668, 0.5902], ["C", 0.3307, 0.9994, 0.5889], ["C", 0.1667, 0.1661, 0.5897], ["C", 0.3337, 0.5018, 0.5895], ["C", 0.4996, 0.8322, 0.5894], ["C", 0.4983, 0.3348, 0.59], ["C", 0.6678, 0.6679, 0.5889], ["C", 0.8337, 0.9986, 0.5897], ["C", 0.6656, 0.1655, 0.5905], ["C", 0.8341, 0.5002, 0.5919], ["C", 1.0, 0.8349, 0.5897], ["C", 0.0019, 0.3323, 0.591], ["Si", 0.167, 0.667, 0.5483], ["Si", 0.3323, 0.9997, 0.5478], ["Si", 0.1664, 0.1663, 0.5482], ["Si", 0.3333, 0.5004, 0.5481], ["Si", 0.4997, 0.8326, 0.5481], ["Si", 0.4995, 0.3336, 0.5481], ["Si", 0.6669, 0.6669, 0.5478], ["Si", 0.8335, 0.9995, 0.5481], ["Si", 0.6665, 0.1664, 0.5484], ["Si", 0.8335, 0.5001, 0.5489], ["Si", 0.9999, 0.8338, 0.5482], ["Si", 0.0005, 0.3331, 0.5486], ["C", 0.1667, 0.5, 0.5342], ["C", 0.3333, 0.8333, 0.5342], ["C", 0.1667, 1.0, 0.5342], ["C", 0.3333, 0.3333, 0.5342], ["C", 0.5, 0.6667, 0.5342], ["C", 0.5, 0.1667, 0.5342], ["C", 0.6667, 0.5, 0.5342], ["C", 0.8333, 0.8333, 0.5342], ["C", 0.6667, 1.0, 0.5342], ["C", 0.8333, 0.3333, 0.5342], ["C", 0.0, 0.6667, 0.5342], ["C", 0.0, 0.1667, 0.5342], ["Si", 0.1667, 0.5, 0.4925], ["Si", 0.3333, 0.8333, 0.4925], ["Si", 0.1667, 1.0, 0.4925], ["Si", 0.3333, 0.3333, 0.4925], ["Si", 0.5, 0.6667, 0.4925], ["Si", 0.5, 0.1667, 0.4925], ["Si", 0.6667, 0.5, 0.4925], ["Si", 0.8333, 0.8333, 0.4925], ["Si", 0.6667, 1.0, 0.4925], ["Si", 0.8333, 0.3333, 0.4925], ["Si", 0.0, 0.6667, 0.4925], ["Si", 0.0, 0.1667, 0.4925], ["C", 0.1667, 0.6667, 0.4786], ["C", 0.3333, 0.0, 0.4786], ["C", 0.1667, 0.1667, 0.4786], ["C", 0.3333, 0.5, 0.4786], ["C", 0.5, 0.8333, 0.4786], ["C", 0.5, 0.3333, 0.4786], ["C", 0.6667, 0.6667, 0.4786], ["C", 0.8333, 0.0, 0.4786], ["C", 0.6667, 0.1667, 0.4786], ["C", 0.8333, 0.5, 0.4786], ["C", 0.0, 0.8333, 0.4786], ["C", 0.0, 0.3333, 0.4786], ["Si", 0.1667, 0.6667, 0.4371], ["Si", 0.3333, 0.0, 0.4371], ["Si", 0.1667, 0.1667, 0.4371], ["Si", 0.3333, 0.5, 0.4371], ["Si", 0.5, 0.8333, 0.4371], ["Si", 0.5, 0.3333, 0.4371], ["Si", 0.6667, 0.6667, 0.4371], ["Si", 0.8333, 0.0, 0.4371], ["Si", 0.6667, 0.1667, 0.4371], ["Si", 0.8333, 0.5, 0.4371], ["Si", 0.0, 0.8333, 0.4371], ["Si", 0.0, 0.3333, 0.4371], ["C", 1.0, 0.5, 0.4233], ["C", 0.1667, 0.8333, 0.4233], ["C", 0.0, 0.0, 0.4233], ["C", 0.1667, 0.3333, 0.4233], ["C", 0.3333, 0.6667, 0.4233], ["C", 0.3333, 0.1667, 0.4233], ["C", 0.5, 0.5, 0.4233], ["C", 0.6667, 0.8333, 0.4233], ["C", 0.5, 1.0, 0.4233], ["C", 0.6667, 0.3333, 0.4233], ["C", 0.8333, 0.6667, 0.4233], ["C", 0.8333, 0.1667, 0.4233], ["Si", 1.0, 0.5, 0.3816], ["Si", 0.1667, 0.8333, 0.3816], ["Si", 0.0, 0.0, 0.3816], ["Si", 0.1667, 0.3333, 0.3816], ["Si", 0.3333, 0.6667, 0.3816], ["Si", 0.3333, 0.1667, 0.3816], ["Si", 0.5, 0.5, 0.3816], ["Si", 0.6667, 0.8333, 0.3816], ["Si", 0.5, 1.0, 0.3816], ["Si", 0.6667, 0.3333, 0.3816], ["Si", 0.8333, 0.6667, 0.3816], ["Si", 0.8333, 0.1667, 0.3816], ["C", 0.1667, 0.6667, 0.3677], ["C", 0.3333, 0.0, 0.3677], ["C", 0.1667, 0.1667, 0.3677], ["C", 0.3333, 0.5, 0.3677], ["C", 0.5, 0.8333, 0.3677], ["C", 0.5, 0.3333, 0.3677], ["C", 0.6667, 0.6667, 0.3677], ["C", 0.8333, 0.0, 0.3677], ["C", 0.6667, 0.1667, 0.3677], ["C", 0.8333, 0.5, 0.3677], ["C", 0.0, 0.8333, 0.3677], ["C", 0.0, 0.3333, 0.3677], ["H", 0.1667, 0.6667, 0.3442], ["H", 0.3333, 0.0, 0.3442], ["H", 0.1667, 0.1667, 0.3442], ["H", 0.3333, 0.5, 0.3442], ["H", 0.5, 0.8333, 0.3442], ["H", 0.5, 0.3333, 0.3442], ["H", 0.6667, 0.6667, 0.3442], ["H", 0.8333, 0.0, 0.3442], ["H", 0.6667, 0.1667, 0.3442], ["H", 0.8333, 0.5, 0.3442], ["H", 0.0, 0.8333, 0.3442], ["H", 0.0, 0.3333, 0.3442], ["Si", 0.9983, 0.4962, 0.9987], ["Si", 0.1663, 0.8359, 0.0072], ["Si", 0.9991, 0.0014, 1.0], ["Si", 0.165, 0.3319, 0.9988], ["Si", 0.3362, 0.6673, 0.0075], ["Si", 0.3283, 0.1661, 0.9984], ["Si", 0.5015, 0.504, 0.998], ["Si", 0.6744, 0.8327, 0.9985], ["Si", 0.5008, 0.0031, 0.9975], ["Si", 0.6668, 0.3331, 0.9972], ["Si", 0.8329, 0.6619, 0.9986], ["Si", 0.8316, 0.1643, 0.9987], ["C", 0.1668, 0.6671, 0.0135], ["C", 0.3349, 0.0013, 0.0133], ["C", 0.1658, 0.1671, 0.0138], ["C", 0.3321, 0.499, 0.0139], ["C", 0.5036, 0.8358, 0.012], ["C", 0.4988, 0.3337, 0.0118], ["C", 0.6682, 0.6658, 0.0135], ["C", 0.8333, 1.0, 0.0141], ["C", 0.6651, 0.1661, 0.0129], ["C", 0.8334, 0.4975, 0.0131], ["C", 0.9986, 0.8325, 0.014], ["C", 0.9995, 0.3317, 0.0133], ["Si", 0.1657, 0.6658, 0.0568], ["Si", 0.3344, 0.0015, 0.0557], ["Si", 0.1661, 0.1672, 0.055], ["Si", 0.3332, 0.499, 0.0559], ["Si", 0.5021, 0.8346, 0.0555], ["Si", 0.5004, 0.3339, 0.054], ["Si", 0.6672, 0.666, 0.0547], ["Si", 0.8336, 0.0004, 0.055], ["Si", 0.6665, 0.167, 0.0544], ["Si", 0.8319, 0.498, 0.0546], ["Si", 0.9991, 0.8334, 0.0559], ["Si", 0.9986, 0.3317, 0.0547], ["C", 0.1667, 0.5, 0.0692], ["C", 0.3333, 0.8333, 0.0692], ["C", 0.1667, 1.0, 0.0692], ["C", 0.3333, 0.3333, 0.0692], ["C", 0.5, 0.6667, 0.0692], ["C", 0.5, 0.1667, 0.0692], ["C", 0.6667, 0.5, 0.0692], ["C", 0.8333, 0.8333, 0.0692], ["C", 0.6667, 1.0, 0.0692], ["C", 0.8333, 0.3333, 0.0692], ["C", 0.0, 0.6667, 0.0692], ["C", 0.0, 0.1667, 0.0692], ["Si", 0.1667, 0.5, 0.1109], ["Si", 0.3333, 0.8333, 0.1109], ["Si", 0.1667, 1.0, 0.1109], ["Si", 0.3333, 0.3333, 0.1109], ["Si", 0.5, 0.6667, 0.1109], ["Si", 0.5, 0.1667, 0.1109], ["Si", 0.6667, 0.5, 0.1109], ["Si", 0.8333, 0.8333, 0.1109], ["Si", 0.6667, 1.0, 0.1109], ["Si", 0.8333, 0.3333, 0.1109], ["Si", 0.0, 0.6667, 0.1109], ["Si", 0.0, 0.1667, 0.1109], ["C", 0.1667, 0.6667, 0.1248], ["C", 0.3333, 0.0, 0.1248], ["C", 0.1667, 0.1667, 0.1248], ["C", 0.3333, 0.5, 0.1248], ["C", 0.5, 0.8333, 0.1248], ["C", 0.5, 0.3333, 0.1248], ["C", 0.6667, 0.6667, 0.1248], ["C", 0.8333, 0.0, 0.1248], ["C", 0.6667, 0.1667, 0.1248], ["C", 0.8333, 0.5, 0.1248], ["C", 0.0, 0.8333, 0.1248], ["C", 0.0, 0.3333, 0.1248], ["Si", 0.1667, 0.6667, 0.1663], ["Si", 0.3333, 0.0, 0.1663], ["Si", 0.1667, 0.1667, 0.1663], ["Si", 0.3333, 0.5, 0.1663], ["Si", 0.5, 0.8333, 0.1663], ["Si", 0.5, 0.3333, 0.1663], ["Si", 0.6667, 0.6667, 0.1663], ["Si", 0.8333, 0.0, 0.1663], ["Si", 0.6667, 0.1667, 0.1663], ["Si", 0.8333, 0.5, 0.1663], ["Si", 0.0, 0.8333, 0.1663], ["Si", 0.0, 0.3333, 0.1663], ["C", 1.0, 0.5, 0.1801], ["C", 0.1667, 0.8333, 0.1801], ["C", 0.0, 0.0, 0.1801], ["C", 0.1667, 0.3333, 0.1801], ["C", 0.3333, 0.6667, 0.1801], ["C", 0.3333, 0.1667, 0.1801], ["C", 0.5, 0.5, 0.1801], ["C", 0.6667, 0.8333, 0.1801], ["C", 0.5, 1.0, 0.1801], ["C", 0.6667, 0.3333, 0.1801], ["C", 0.8333, 0.6667, 0.1801], ["C", 0.8333, 0.1667, 0.1801], ["Si", 1.0, 0.5, 0.2218], ["Si", 0.1667, 0.8333, 0.2218], ["Si", 0.0, 0.0, 0.2218], ["Si", 0.1667, 0.3333, 0.2218], ["Si", 0.3333, 0.6667, 0.2218], ["Si", 0.3333, 0.1667, 0.2218], ["Si", 0.5, 0.5, 0.2218], ["Si", 0.6667, 0.8333, 0.2218], ["Si", 0.5, 1.0, 0.2218], ["Si", 0.6667, 0.3333, 0.2218], ["Si", 0.8333, 0.6667, 0.2218], ["Si", 0.8333, 0.1667, 0.2218], ["C", 0.1667, 0.6667, 0.2356], ["C", 0.3333, 0.0, 0.2356], ["C", 0.1667, 0.1667, 0.2356], ["C", 0.3333, 0.5, 0.2356], ["C", 0.5, 0.8333, 0.2356], ["C", 0.5, 0.3333, 0.2356], ["C", 0.6667, 0.6667, 0.2356], ["C", 0.8333, 0.0, 0.2356], ["C", 0.6667, 0.1667, 0.2356], ["C", 0.8333, 0.5, 0.2356], ["C", 0.0, 0.8333, 0.2356], ["C", 0.0, 0.3333, 0.2356], ["H", 0.1667, 0.6667, 0.2592], ["H", 0.3333, 0.0, 0.2592], ["H", 0.1667, 0.1667, 0.2592], ["H", 0.3333, 0.5, 0.2592], ["H", 0.5, 0.8333, 0.2592], ["H", 0.5, 0.3333, 0.2592], ["H", 0.6667, 0.6667, 0.2592], ["H", 0.8333, 0.0, 0.2592], ["H", 0.6667, 0.1667, 0.2592], ["H", 0.8333, 0.5, 0.2592], ["H", 0.0, 0.8333, 0.2592], ["H", 0.0, 0.3333, 0.2592], ["O", 0.8198, 0.5828, 0.8235], ["O", 0.1434, 0.1215, 0.8623], ["Y", 0.4597, 0.3515, 0.6675], ["O", 0.3979, 0.0959, 0.8816], ["Y", 0.2203, 0.3281, 0.7305], ["O", 0.1479, 0.9266, 0.8194], ["Y", 0.31, 0.5009, 0.8121], ["O", 0.7825, 0.7932, 0.7679], ["O", 0.09, 0.4172, 0.7165], ["O", 0.3278, 0.4913, 0.7639], ["O", 0.1864, 0.7234, 0.8571], ["Y", 0.8275, 0.925, 0.6744], ["O", 0.826, 0.1563, 0.7714], ["O", 0.5947, 0.3617, 0.858], ["Y", 0.9189, 0.1061, 0.8643], ["Y", 0.1469, 0.1381, 0.8102], ["O", 0.8336, 0.6824, 0.64], ["Y", 0.5565, 0.722, 0.8715], ["O", 0.5041, 0.5212, 0.6389], ["Dy", 0.6451, 0.1251, 0.6662], ["O", 0.8296, 0.3197, 0.6834], ["O", 0.4859, 0.7418, 0.9141], ["Dy", 0.0182, 0.3129, 0.6689], ["O", 0.3437, 0.6875, 0.7064], ["O", 0.3686, 0.33, 0.8184], ["O", 0.3301, 0.1628, 0.6395], ["Dy", 0.1728, 0.0035, 0.671], ["O", 0.996, 0.9109, 0.7087], ["O", 0.3581, 0.3122, 0.9153], ["Dy", 0.3421, 0.5002, 0.929], ["O", 0.631, 0.5039, 0.7601], ["Dy", 0.5471, 0.6516, 0.7467], ["Y", 0.6738, 0.898, 0.8077], ["Dy", 0.1804, 0.9282, 0.8729], ["O", 0.001, 0.6288, 0.7012], ["O", 0.073, 0.9249, 0.9118], ["Y", 0.2612, 0.8069, 0.8121], ["O", 0.1531, 0.5793, 0.7972], ["Y", 0.1133, 0.1479, 0.9296], ["Y", 0.9253, 0.784, 0.8009], ["O", 0.4935, 0.9606, 0.8181], ["Y", 0.8538, 0.8126, 0.9305], ["O", 0.5423, 0.6758, 0.8192], ["O", 0.5915, 0.883, 0.7593], ["Dy", 0.7949, 0.5443, 0.8705], ["O", 0.9961, 0.9951, 0.9648], ["O", 0.8696, 0.2898, 0.8527], ["Y", 0.4649, 0.9054, 0.7216], ["Dy", 0.4997, 0.6794, 0.6731], ["Dy", 0.9177, 0.3517, 0.8025], ["O", 0.9407, 0.5099, 0.8966], ["O", 0.9254, 0.1321, 0.7037], ["Dy", 0.1985, 0.7072, 0.6724], ["O", 0.4882, 0.5206, 0.9633], ["O", 0.3351, 0.6675, 0.6405], ["O", 0.6968, 0.7435, 0.7074], ["Y", 0.6157, 0.1482, 0.8578], ["O", 0.9099, 0.4591, 0.7594], ["O", 0.8678, 0.0226, 0.9103], ["Y", 0.5203, 0.315, 0.7319], ["O", 0.0333, 0.7651, 0.7607], ["O", 0.8257, 0.1604, 0.963], ["O", 0.8436, 0.6677, 0.9638], ["O", 0.3395, 0.5106, 0.8675], ["Y", 0.5511, 0.0839, 0.7772], ["O", 0.665, 0.8253, 0.639], ["Y", 0.4828, 0.188, 0.9311], ["O", 0.187, 0.334, 0.6401], ["O", 0.4948, 0.0041, 0.9616], ["O", 0.0042, 0.004, 0.6407], ["Y", 0.8351, 0.5116, 0.6651], ["Dy", 0.8491, 0.2871, 0.7291], ["O", 0.1783, 0.3376, 0.9632], ["O", 0.0909, 0.3098, 0.822], ["O", 0.4041, 0.1685, 0.7684], ["Dy", 0.096, 0.4834, 0.8701], ["O", 0.32, 0.8686, 0.7616], ["Dy", 0.2027, 0.9819, 0.7419], ["O", 0.6679, 0.3282, 0.9612], ["Y", 0.3669, 0.3029, 0.8681], ["O", 0.6444, 0.3246, 0.6404], ["O", 0.0852, 0.3433, 0.9068], ["O", 0.0208, 0.5049, 0.6412], ["Y", 0.6499, 0.9725, 0.9309], ["O", 0.0179, 0.5056, 0.9639], ["O", 0.3035, 0.1863, 0.7054], ["O", 0.6797, 0.9604, 0.8575], ["Y", 0.8496, 0.67, 0.7283], ["O", 0.6868, 0.8405, 0.9632], ["O", 0.7289, 0.687, 0.8888], ["Y", 0.8711, 0.9984, 0.7446], ["O", 0.6675, 0.1718, 0.908], ["O", 0.4767, 0.9874, 0.6381], ["Dy", 0.5999, 0.4148, 0.8066], ["O", 0.4256, 0.4741, 0.7058], ["O", 0.0996, 0.1132, 0.7607], ["Dy", 0.134, 0.6166, 0.7473], ["O", 0.9033, 0.9732, 0.8202], ["O", 0.6665, 0.4498, 0.6974], ["O", 0.1612, 0.8363, 0.6398], ["O", 0.8321, 0.1512, 0.6401], ["O", 0.3126, 0.1445, 0.9633], ["O", 0.6202, 0.9318, 0.6879], ["Y", 0.8875, 0.3477, 0.9312], ["O", 0.6005, 0.1562, 0.7266], ["O", 0.2778, 0.9117, 0.6997], ["O", 0.6727, 0.2603, 0.8077]]}, "definitions": "The barrier for holes is the channel's valence edge less the insulator's, and that for electrons is the insulator's conduction edge less the channel's. By our own rule, the glass's valence edge passes over one filled level for every 20 anions, which in oxides usually puts it 0.2 to 0.7 eV under the highest, and with nitrogen can put it further. Its conduction edge passes over up to as many empty levels that are spread over fewer than ten atoms.", "notes_on_the_results": {"caveats": ["Half or more of this design's stacks partly crystallised, so its mean barriers aren't those of a wholly amorphous insulator."]}, "run_times": ["r²SCAN and HSE06 on the channel's crystal in our DFT code (8 atoms): 8 s on 16 vCPUs (Intel Xeon).", "melt, quench and vibrations of the glass with PET-MAD, 6 runs (100 atoms): 1,323 to 1,391 s each on 4 vCPUs (AMD EPYC, Intel Xeon).", "r²SCAN relaxation of the glass in our DFT code, 6 runs (100 atoms): 88 to 778 s each on 16 vCPUs (AMD EPYC, Intel Xeon).", "levels of the glass in our DFT code, once with HSE06 and twice with dielectric-dependent PBE0, 6 runs (100 atoms): 237 to 447 s each on 16 vCPUs (AMD EPYC, Intel Xeon).", "melt and quench of the insulator on the channel with PET-MAD, 10 runs (275 atoms): 742 to 2,177 s each on 16 vCPUs (AMD EPYC, Intel Xeon).", "r²SCAN relaxation of the stack in our DFT code, 10 runs (371 atoms): 262 to 1,004 s each on 16 vCPUs (AMD EPYC, Intel Xeon)."]}